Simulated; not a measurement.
{"formula": "Rh2Pt", "space_group": "P-3m1", "property": "optical response and colour of a metal", "method": {"name": "r²SCAN", "program": "dft", "known_error": "In our tests on 21 metals, its reflectance near 633 nm missed the measured one by 4 percentage points in the median, but by 19 to 28 in copper, TiN and AuAl₂, and in an earlier test by 38 in VN."}, "notes": ["The spectrum is that of independent particles, without local fields or spin–orbit coupling. The free electrons' damping isn't calculated, but taken as 0.1 eV. The transitions between bands are smeared by 0.1 eV, and their lifetimes, which would smooth peaks and dips, are left out.", "A reflectance is a flat surface's at normal incidence, and the colour is that of its mirror reflection in daylight. They and ε are means over polarisations. The film is free-standing and has that mean ε, and the sunlight is AM1.5G. The sphere is far smaller than the wavelength, and a value for a range is a mean over photon energy.", "The lowest plasmon is taken as the first energy at which ε₁ rises through zero with an ε₂ under 2, or under 5 if that zero is sharp."], "values": {"unscreened_plasma_energy_of_free_electrons_eV": 8.44, "least_unscreened_plasma_energy_over_polarisations_eV": 7.77, "polarisation_of_plasmon_and_onset": "across c", "lowest_plasmon_eV": null, "interband_onset_eV": null, "reflectance_percent": {"450 nm": 76, "550 nm": 81, "633 nm": 80, "650 nm": 81}, "permittivity_at_633_nm": {"ε1": -32, "ε2": 30}, "interband_ε2": {"0.5 eV": 185, "0.75 eV": 90, "1 eV": 62, "1.25 eV": 50, "1.5 eV": 37, "2 eV": 28, "3 eV": 14, "5 eV": 4.0}, "plasmonic_quality_−ε1/ε2_at_633_nm": 1.1, "colour_CIELAB": {"L*": 92, "a*": -1, "b*": 3, "C*": 3}, "sunlight_absorbed_by_an_opaque_piece_percent": 17, "daylight_through_a_10_nm_film_percent": 12, "width_of_hyperbolic_range_eV": 0.0, "absorption_of_a_small_sphere_in_water_um2_per_um3": {"400 to 700 nm": 7.2, "700 to 1350 nm": 1.4}, "mean_interband_ε2_from_800_to_2500_nm": 74}, "structure": {"cell": {"a": 2.722, "c": 6.666}, "sites": [["Rh", "2d", "1/3", "2/3", 0.3404], ["Pt", "1a", 0, 0, 0]], "relaxed_in": "r²SCAN", "starting_structure": "a calculated one from the Alexandria database"}, "ground_state": {"method": "r²SCAN", "program": "dft", "energy_above_hull_meV_per_atom": 18, "magnetic_order": "none"}, "notes_on_the_results": {"notes": ["The free electrons' plasma energy is 8.44 eV (8.8 across c and 7.8 along c). The plasmon is given for light polarised across c, where the crystal conducts best. That polarisation's ε₁ first rises through zero at 8.33 eV, but with an ε₂ of 2.2 that is too damped to count as a plasmon. With such a loss a zero counts only if its width is under a fifth of its energy, and this one's width is 5.60 eV. That polarisation has no plasmon up to 24 eV.", "For light polarised across c, the ε₂ of the transitions between bands is already over 1 at 0.3 eV, the lowest energy that is looked at, so no onset is given.", "The absorption of a small sphere of it in water has no strong, clear peak between 0.5 and 5 eV, but rises to 104 μm² per μm³ by 5 eV. The sphere's plasmon needs ε₁ near −3.5 and a small ε₂.", "The remaining notes are on the crystal's structure and ground state.", "Another structure of this formula, one from OQMD in space group Pnma, lies 14 meV per atom below the crystal."]}, "run_times": {"this_property": ["r²SCAN single point with independent-particle optics (3 atoms, 1,701 k-points, 59 bands, k·p interpolation between the k-points): 82 s on 4 vCPUs (Intel Xeon)."]}}